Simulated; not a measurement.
{"formula": "ZrTiNb", "space_group": "C2/m", "property": "relaxed structure and formation energy", "method": {"name": "r²SCAN", "program": "dft", "known_error": "On alloys and other crystals with few anions or none in our tests, it missed measured formation enthalpies by 0.05 eV per atom and volumes by 1.5% on average. Its competing phases and elements may have used any of our builds. Put on one zero, their energies agreed within 0.13 meV per atom in nine of ten, but about one magnetic run in fifty ended in another state."}, "notes": ["A learned potential took the relaxation's first steps, and DFT finished it. No distortion of lower symmetry was looked for, except any that an order of spins or orbitals brings, so the crystal may be unstable against one.", "The hull is built from a list of measured and predicted phases of these elements, in the same method. Most of those were relaxed by a learned potential and then loosely by DFT, which in a few left the potential's cell as it was.", "In our tests the cohesive energies of 22 transition metals missed by 0.4 eV per atom on average, and a compound carries its elements' errors in proportion.", "The states at the Fermi level are averaged over about 0.1 eV.", "The formation energy is relative to ω-Zr (lower in r²SCAN than its usual form), ω-Ti (lower in r²SCAN than its usual form) and bcc Nb."], "values": {"formation_energy_eV_per_atom": 0.09, "energy_above_hull_meV_per_atom": 90, "cohesive_energy_eV_per_atom": 5.51, "band_gap_eV": 0.0, "states_at_fermi_level_per_eV_per_atom": 1.13, "unenhanced_sommerfeld_coefficient_mJ_per_K2_per_mol_of_atoms": 2.67, "density_g_per_cm3": 6.56, "volume_Å3_per_atom": 19.56, "magnetic_order": "none", "dimensions_of_bonding": 3, "is_polar": false, "nearest_neighbours_Å": {"Ti–Nb": 2.76, "Zr–Nb": 3.0}, "neighbours": {"Zr": "5 Nb (2 at 3.00, 2 at 3.03 and 1 at 3.06 Å), 5 Zr (2 at 3.12, 1 at 3.33 and 2 at 3.36 Å) and 3 Ti (1 at 3.12 and 2 at 3.14 Å)", "Ti": "4 Nb (2 at 2.76 and 2 at 2.82 Å), 5 Ti (1 at 2.91, 2 at 2.95 and 2 at 3.36 Å) and 3 Zr (1 at 3.12 and 2 at 3.14 Å)", "Nb": "4 Ti (2 at 2.76 and 2 at 2.82 Å), 5 Zr (2 at 3.00, 2 at 3.03 and 1 at 3.06 Å) and 3 Nb (2 at 3.36 and 1 at 3.37 Å)"}, "lowest_mixture_of_other_formulas": [{"formula": "Nb", "share_of_atoms": 0.333}, {"formula": "Ti", "share_of_atoms": 0.333}, {"formula": "Zr", "share_of_atoms": 0.333}], "energy_above_that_mixture_meV_per_atom": 90}, "structure": {"cell": {"a": 10.444, "b": 3.365, "c": 7.019, "beta": 107.89}, "sites": [["Zr", "4i", 0.1659, 0, 0.1062], ["Ti", "4i", 0.1455, 0, 0.5407], ["Nb", "4i", 0.4734, 0, 0.2511]], "relaxed_in": "r²SCAN", "before_relaxation": {"source": "a calculated one from the Alexandria database", "space_group": "C2/m", "cell": {"a": 10.462, "b": 3.378, "c": 6.985, "beta": 107.89}, "sites": [["Zr", "4i", 0.1657, 0, 0.1058], ["Ti", "4i", 0.1471, 0, 0.5452], ["Nb", "4i", 0.4759, 0, 0.2516]]}}, "notes_on_the_results": {"notes": ["Another structure of this formula, one from the Materials Project in space group Amm2, lies 28 meV per atom above the crystal.", "No lower state came from starting with parallel or opposed spins."]}, "run_times": {"relaxation_and_ground_state": ["The learned potential PET-MAD, first guess at the structure, which DFT may not use (6 atoms): 20 s on 4 vCPUs (AMD EPYC).", "r²SCAN single point, 15 runs (6 atoms): from 10 s (108 k-points, spin-polarised) to 36 s (400 k-points, spin-polarised, light settings) on 4 vCPUs (AMD EPYC), summing to 5.3 min.", "r²SCAN single point, 4 runs (12 atoms, spin-polarised, light settings): from 12 s (200 k-points) to 32 s (240 k-points) on 16 vCPUs (AMD EPYC), summing to 96 s.", "r²SCAN relaxation (6 atoms, 400 k-points, 9 steps): 14 s on 16 vCPUs (AMD EPYC).", "r²SCAN single point with band energies (6 atoms, 400 k-points, bands at 516 k-points): 14 s on 16 vCPUs (Intel Xeon).", "Together these used 56 vCPU-minutes."]}}